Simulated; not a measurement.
{"formula": "UHTeI", "space_group": "R3m", "property": "plasma frequency and Fermi velocity", "method": {"name": "r²SCAN+rVV10", "program": "The DFT code and BoltzTraP2 26.3.1", "known_error": "In our tests on 28 metals, its plasma frequencies missed the measured ones by 13% in the median and were mostly too high, most of all in the magnets Fe and FeSn, at 1.7 and 2.6 times the measured."}, "notes": ["BoltzTraP2 interpolated the bands from 1938 irreducible k-points. The sums over the Fermi surface are at 300 K, without spin–orbit coupling. The plasma frequency is Drude's, unscreened. All electrons are taken to have one mean free path λ, which isn't calculated. Correlations that make electrons heavier are left out.", "In reality an actinide's 5f bands are much changed by spin–orbit coupling and by correlation, which are left out, so these figures are only a rough guide wherever those bands reach the Fermi level.", "These are the figures of the magnetic order that is given, and can change much with that order.", "The remaining notes are on the crystal's structure and ground state.", "A partly filled 5f shell has several states in r²SCAN, and a calculation can end in one that is up to 0.1 eV per atom above the lowest, with another gap and another ranking of the magnetic orders. In our tests, r²SCAN's volumes for metals with moments on uranium ran from 4% too small to 7% too large.", "DFT can miss strong correlation in the 5f bands of uranium, so the real states at the Fermi level may be quite different.", "r²SCAN+rVV10 can give a metal moments that are too large, or that the real one lacks, and can choose the wrong order."], "caution": "Some of these results are doubtful; see the notes after them.", "structure": {"cell": {"a": 3.982, "c": 22.753}, "sites": [["U", "3a", 0, 0, 0], ["H", "3a", 0, 0, 0.3299], ["Te", "3a", 0, 0, 0.7556], ["I", "3a", 0, 0, 0.5709]], "relaxed_in": "r²SCAN+rVV10", "starting_structure": "a calculated one from the Alexandria database"}, "values": {"plasma_frequency_eV": 0.29, "rms_fermi_velocity_1e5_m_per_s": 1.15, "resistivity_times_mean_free_path_1e-16_ohm_m2": 770, "lowest_plasma_frequency_eV": 0.01, "highest_plasma_frequency_eV": 0.35, "resistivity_times_mean_free_path_along_best_axis_1e-16_ohm_m2": 514, "resistivity_times_mean_free_path_along_worst_axis_1e-16_ohm_m2": null}, "ground_state": {"method": "r²SCAN+rVV10", "program": "dft", "energy_above_hull_meV_per_atom": 6, "magnetic_order": "antiferromagnetic", "kind_of_order_is_decided_in_this_method": false}, "notes_on_the_results": {"notes": ["The plasma frequency is 0.35 eV in the ab plane and 0.01 along c, with a root mean square of 0.29. On their own k-mesh, these sums have 0.062 states per eV and atom at the Fermi level.", "The resistivity times λ is 514 × 10⁻¹⁶ Ω m² in the ab plane and over 100000 along c, with a harmonic mean of 770. A product of over 999 isn't given as a value, since it is only rough, and the k-mesh's noise can make it far too low.", "A plasma frequency under 0.2 eV may be mostly the k-mesh's noise.", "In this method it has few carriers, whose number rests on a slight overlap of the bands, so these figures are only rough.", "The remaining notes are on the crystal's structure and ground state.", "The ground state's moments on uranium are the spins alone, without the orbital moments that spin–orbit coupling brings. The real moments on uranium, and their order, may be quite different, and in many such metals they vanish.", "The magnetic order is undecided, since the lowest states are too close to rank with confidence.", "The ground state's bands, in r²SCAN+rVV10, touch or overlap only slightly, and that functional can close a real gap.", "Spin–orbit coupling takes the ground state's density of states at the Fermi level from 0.08 to 0.06 per eV per atom."]}, "run_times": {"this_property": ["r²SCAN+rVV10 single point with band energies, 10 runs (8 atoms, 1,323 k-points, spin-polarised): from 23 s (bands at 40 k-points) to 3.2 min (bands at 969 k-points) on 16 vCPUs, summing to 13 min.", "BoltzTraP2, band interpolation and Boltzmann transport, 5 runs (8 atoms, 6 bands): from 3 s (40 irreducible k-points) to 26 s (1,938 irreducible k-points) on 4 vCPUs (AMD EPYC), summing to 43 s.", "Together these used 3.6 vCPU-hours."]}}